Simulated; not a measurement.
{"formula": "MgNi14Ir", "space_group": "Amm2", "property": "relaxed structure and formation energy", "method": {"name": "r²SCAN", "program": "dft", "known_error": "On magnetic metals in our tests, it missed measured formation enthalpies by 0.08 eV per atom and volumes by 2% on average. Its competing phases and elements may have used any of our builds. Put on one zero, their energies agreed within 0.13 meV per atom in nine of ten, but about one magnetic run in fifty ended in another state."}, "notes": ["A learned potential took the relaxation's first steps, and DFT finished it. No distortion of lower symmetry was looked for, except any that an order of spins or orbitals brings, so the crystal may be unstable against one.", "The values with spin–orbit coupling rest on a further run, with no atom moved and the spins started along c. All the others leave it out.", "The hull is built from a list of measured and predicted phases of these elements, in the same method. Most of those were relaxed by a learned potential and then loosely by DFT, which in a few left the potential's cell as it was.", "In our tests the cohesive energies of 22 transition metals missed by 0.4 eV per atom on average, and a compound carries its elements' errors in proportion.", "The states at the Fermi level are averaged over about 0.1 eV.", "A label such as Ni1 counts that element's sites, in the structure's order.", "The formation energy is relative to hcp Mg, ferromagnetic fcc Ni and fcc Ir.", "Our list of phases has no other structure of this formula, so none was compared.", "r²SCAN can give a metal moments that are too large, or that the real one lacks, and can choose the wrong order."], "values": {"formation_energy_eV_per_atom": 0.017, "energy_above_hull_meV_per_atom": 71, "cohesive_energy_eV_per_atom": 4.61, "band_gap_eV": 0.0, "states_at_fermi_level_per_eV_per_atom": 1.11, "unenhanced_sommerfeld_coefficient_mJ_per_K2_per_mol_of_atoms": 2.63, "density_g_per_cm3": 9.7, "volume_Å3_per_atom": 11.11, "magnetic_order": "ferromagnetic", "kind_of_order_is_decided_in_this_method": true, "net_moment_μB_per_formula_unit": 9.98, "formation_energy_with_spin_orbit_eV_per_atom": 0.016, "band_gap_with_spin_orbit_eV": 0.0, "states_at_fermi_level_with_spin_orbit_per_eV_per_atom": 1.12, "dimensions_of_bonding": 3, "is_polar": true, "nearest_neighbours_Å": {"Ni–Ni": 2.45, "Mg–Ni": 2.5, "Ni–Ir": 2.5}, "neighbours": {"Mg": "10 Ni (2 at 2.50, 2 at 2.51 and 6 at 2.56 Å) and 2 Ir at 2.51 Å [anticuboctahedron]", "Ni1, Ni2 and Ni6": "12 Ni at 2.45 to 2.53 Å [anticuboctahedron]", "Ni3": "11 Ni (5 at 2.49, 4 at 2.51 and 2 at 2.52 Å) and 1 Ir at 2.52 Å [cuboctahedron]", "Ni4": "11 Ni at 2.45 to 2.55 Å and 1 Mg at 2.56 Å [cuboctahedron]", "Ni5": "2 Mg at 2.50 and 2.51 Å, 2 Ir at 2.50 Å and 8 Ni (4 at 2.51 and 4 at 2.55 Å) [anticuboctahedron]", "Ni7": "10 Ni at 2.45 to 2.55 Å, 1 Ir at 2.56 Å and 1 Mg at 2.56 Å [cuboctahedron]", "Ir": "10 Ni (4 at 2.50, 2 at 2.52 and 4 at 2.56 Å) and 2 Mg at 2.51 Å [anticuboctahedron]"}, "lowest_mixture_of_other_formulas": [{"formula": "Ni", "share_of_atoms": 0.828}, {"formula": "Mg2Ni3Ir", "space_group": "P6_3/mmc", "share_of_atoms": 0.094, "formation_energy_eV_per_atom": -0.262, "structure_is_by_analogy": true}, {"formula": "Mg2Ir3", "space_group": "C2/m", "share_of_atoms": 0.078, "formation_energy_eV_per_atom": -0.377, "structure_is_from": "the Materials Project"}], "energy_above_that_mixture_meV_per_atom": 71}, "structure": {"cell": {"a": 8.175, "b": 5.018, "c": 8.669}, "sites": [["Mg", "2a", 0, 0, 0], ["Ni", "2b", 0.5, 0, 0.1671], ["Ni", "2b", 0.5, 0, 0.666], ["Ni", "4c", 0.251, 0, 0.332], ["Ni", "4c", 0.257, 0, 0.832], ["Ni", "4d", 0, 0.2498, 0.2497], ["Ni", "4e", 0.5, 0.2478, 0.415], ["Ni", "8f", 0.2578, 0.2489, 0.5844], ["Ir", "2a", 0, 0, 0.4998]], "relaxed_in": "r²SCAN", "before_relaxation": {"source": "a calculated one from the Alexandria database", "space_group": "Amm2", "cell": {"a": 8.257, "b": 5.069, "c": 8.771}, "sites": [["Mg", "2a", 0, 0, 0], ["Ni", "2b", 0.5, 0, 0.1663], ["Ni", "2b", 0.5, 0, 0.6655], ["Ni", "4c", 0.2507, 0, 0.3317], ["Ni", "4c", 0.2569, 0, 0.8303], ["Ni", "4d", 0, 0.2497, 0.2502], ["Ni", "4e", 0.5, 0.2494, 0.4151], ["Ni", "8f", 0.2575, 0.2478, 0.5839], ["Ir", "2a", 0, 0, 0.5004]]}}, "run_times": {"relaxation_and_ground_state": ["The learned potential PET-OMat, first guess at the structure, which DFT may not use (16 atoms): 14 s on 4 vCPUs (Intel Xeon).", "r²SCAN single point, 2 runs (16 atoms): 45 s (48 k-points, spin-polarised) and 53 s (256 k-points, light settings) on 4 vCPUs (Intel Xeon).", "r²SCAN single point, 14 runs (16 atoms): from 23 s (256 k-points, spin-polarised, light settings) to 94 s (1,200 k-points, spin-polarised) on 16 vCPUs (Intel Xeon), summing to 9.2 min.", "r²SCAN relaxation, 2 runs (16 atoms, 240 k-points, 5 steps): 30 s and 35 s (spin-polarised) on 16 vCPUs (Intel Xeon).", "r²SCAN single point with band energies (16 atoms, 1,200 k-points, bands at 219 k-points, spin-polarised): 1.9 min on 16 vCPUs (AMD EPYC).", "r²SCAN single point with density of states (16 atoms, 108 k-points, 864-point k-mesh for the density of states, spin-polarised): 51 s on 16 vCPUs (Intel Xeon).", "r²SCAN+SOC single point with density of states (16 atoms, 108 k-points, 864-point k-mesh for the density of states): 2.2 min on 16 vCPUs (Intel Xeon).", "Together these used 4.2 vCPU-hours."]}}